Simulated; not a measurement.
{"formula": "MgIn2SnO6", "space_group": "R3", "property": "relaxed structure and formation energy", "method": {"name": "r²SCAN", "program": "dft", "known_error": "On oxides and halides in our tests, it missed measured formation enthalpies by 0.07 eV per atom and volumes by 1% on average. Its competing phases and elements may have used one too. Put on one zero, their energies agreed within 0.13 meV per atom in nine of ten, but about one magnetic run in fifty ended in another state."}, "notes": ["A learned potential took the relaxation's first steps, and DFT finished it. No distortion of lower symmetry was looked for, except any that an order of spins or orbitals brings, so the crystal may be unstable against one.", "The values with spin–orbit coupling rest on a further run, with no atom moved. All the others leave it out.", "The hull is built from a list of measured and predicted phases of these elements, in the same method. Most of those were relaxed by a learned potential and then loosely by DFT, which in a few left the potential's cell as it was.", "A label such as In1 counts that element's sites, in the structure's order.", "Our list of phases has no other structure of this formula, so none was compared.", "The gap in r²SCAN is typically 20 to 30% too narrow, by our tests."], "structure": {"cell": {"a": 5.382, "c": 14.298}, "sites": [["Mg", "3a", 0, 0, 0], ["In", "3a", 0, 0, 0.2148], ["In", "3a", 0, 0, 0.7151], ["Sn", "3a", 0, 0, 0.5041], ["O", "9b", 0.0169, 0.7134, 0.6021], ["O", "9b", 0.0214, 0.3772, 0.7702]], "relaxed_in": "r²SCAN", "before_relaxation": {"source": "a calculated one from the Alexandria database", "space_group": "R3", "cell": {"a": 5.452, "c": 14.501}, "sites": [["Mg", "3a", 0, 0, 0], ["In", "3a", 0, 0, 0.2149], ["In", "3a", 0, 0, 0.7151], ["Sn", "3a", 0, 0, 0.5041], ["O", "9b", 0.0172, 0.7132, 0.6024], ["O", "9b", 0.0222, 0.3778, 0.7701]]}}, "values": {"formation_energy_eV_per_atom": -2.066, "energy_above_hull_meV_per_atom": 19, "cohesive_energy_eV_per_atom": 4.75, "band_gap_eV": 2.5, "gap_is_direct": false, "least_direct_gap_eV": 2.56, "density_g_per_cm3": 6.51, "volume_Å3_per_atom": 11.96, "magnetic_order": "none", "formation_energy_with_spin_orbit_eV_per_atom": -2.062, "band_gap_with_spin_orbit_eV": 2.5, "least_direct_gap_with_spin_orbit_eV": 2.56, "dimensions_of_bonding": 3, "is_polar": true, "nearest_neighbours_Å": {"Sn–O": 2.04, "Mg–O": 2.06, "In–O": 2.12}, "neighbours": {"Mg": "6 O (3 at 2.06 and 3 at 2.20 Å) [MgO₆ octahedron, angles 80 to 101°]", "In1": "6 O (3 at 2.12 and 3 at 2.27 Å) [InO₆ octahedron, angles 76 to 107°]", "In2": "6 O (3 at 2.13 and 3 at 2.27 Å) [InO₆ octahedron, angles 75 to 107°]", "Sn": "6 O (3 at 2.04 and 3 at 2.12 Å) [SnO₆ octahedron, angles 81 to 100°]", "O1": "1 Mg at 2.06 Å, 2 In at 2.12 and 2.27 Å and 1 Sn at 2.12 Å", "O2": "1 Sn at 2.04 Å, 2 In at 2.13 and 2.27 Å and 1 Mg at 2.20 Å"}, "shortest_distances_of_other_pairs_Å": {"In–Sn": 3.02, "Mg–In": 3.07, "Mg–Sn": 3.88, "In–In": 3.91}, "lowest_mixture_of_other_formulas": [{"formula": "In2O3", "space_group": "Ia-3", "share_of_atoms": 0.5, "formation_energy_eV_per_atom": -1.851, "structure_is_from": "the Materials Project"}, {"formula": "Mg2SnO4", "space_group": "P4_122", "share_of_atoms": 0.35, "formation_energy_eV_per_atom": -2.511, "structure_is_from": "Alexandria"}, {"formula": "SnO2", "space_group": "P4_2/mnm", "share_of_atoms": 0.15, "formation_energy_eV_per_atom": -1.869, "structure_is_from": "the Materials Project"}], "energy_above_that_mixture_meV_per_atom": 19}, "notes_on_the_results": {"notes": ["Through its 6 O, Mg shares a face with 1 In, edges with 3 In, and corners with 3 In and 6 Sn. Through its 6 O, In1 shares a face with 1 Mg, edges with 3 Sn, and corners with 3 Mg and 6 In (In–O–In 126 to 127°). Through its 6 O, In2 shares a face with 1 Sn, edges with 3 Mg, and corners with 6 In (In–O–In 126 to 127°) and 3 Sn. Through its 6 O, Sn shares a face with 1 In, edges with 3 In, and corners with 6 Mg and 3 In.", "The formation energy is relative to hcp Mg, tetragonal In, grey Sn and O₂ molecules.", "No moments survive from a start with parallel spins.", "The band gap is indirect, from a point near k = (0.34, −0.13, 0.19) to Γ. The least direct gap lies at Γ. Here k is in the reciprocal axes of the conventional cell."]}, "run_times": {"relaxation_and_ground_state": ["The learned potential PET-MAD, first guess at the structure, which DFT may not use (10 atoms): 12 s on 4 vCPUs (Intel Xeon).", "r²SCAN single point, 3 runs (10 atoms): from 7 s (4×4×4 k-mesh) to 14 s (7×7×7 k-mesh) on 4 vCPUs (AMD EPYC), summing to 31 s.", "r²SCAN relaxation (10 atoms, 98 k-points, 5 steps): 11 s on 4 vCPUs (AMD EPYC).", "r²SCAN single point with band energies, 3 runs (10 atoms, 98 k-points): from 7 s (bands at 15 k-points) to 23 s (bands at 91 k-points) on 4 vCPUs (AMD EPYC), summing to 43 s.", "r²SCAN+SOC single point with band energies (10 atoms, 4×4×4 k-mesh, bands at 10 k-points): 16 s on 4 vCPUs (AMD EPYC).", "Together these used 7.5 vCPU-minutes."]}}